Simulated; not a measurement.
{"formula": "Ca11Si4O18S", "space_group": "I4/mmm", "property": "band gap", "method": {"name": "HSE06, without phonons or spin–orbit coupling, but for the values that name the coupling", "program": "dft"}, "notes": ["The remaining notes are on the crystal's structure and ground state.", "A measured crystal that otherwise matches it is reported with a distortion to a lower symmetry, which the calculated one lacks."], "structure": {"cell": {"a": 10.425, "c": 8.829}, "sites": [["Ca", "2a", 0, 0, 0], ["Ca", "4c", 0, 0.5, 0], ["Ca", "16n", 0, 0.2492, 0.3011], ["Si", "8h", 0.2107, 0.2107, 0], ["O", "4d", 0, 0.5, 0.25], ["O", "16l", 0.1813, 0.3642, 0], ["O", "16m", 0.1446, 0.1446, 0.149], ["S", "2b", 0, 0, 0.5]], "relaxed_in": "r²SCAN", "starting_structure": "a measured one from the Crystallography Open Database"}, "values": {"band_gap_eV": 5.03, "gap_type": "direct", "valence_top_at": "Γ", "conduction_bottom_at": "Γ", "least_direct_gap_eV": 5.03, "band_gap_with_spin_orbit_eV": 5.03}, "ground_state": {"method": "r²SCAN", "program": "dft", "energy_above_hull_meV_per_atom": 21, "band_gap_eV": 4.18, "magnetic_order": "none"}, "notes_on_the_results": {"notes": ["Spin–orbit coupling doesn't change the gap in r²SCAN on this structure, and so is taken not to change HSE06's.", "The remaining notes are on the crystal's structure and ground state.", "The crystal's relaxation began in space group I-4m2 with 34 atoms in the primitive cell, and ended within 0.03 Å of the higher symmetry of space group I4/mmm."], "on_the_method": {"known_error": "In our tests on crystals other than halides to which it gave 4 to 6 eV, HSE06 missed 14 measured band gaps by 0.4 eV on average, nearly always too narrow, and 28 edges of absorption by as much, either way."}}, "run_times": {"this_property": ["HSE06 single point with band energies (34 atoms, 3×3×3 k-mesh, bands at 1 k-point): 42 s on 16 vCPUs (AMD EPYC).", "r²SCAN+SOC single point with band energies (34 atoms, 3×3×3 k-mesh, with a search for the band edges over many further k-points): 27 s on 16 vCPUs (AMD EPYC).", "Together these used 18 vCPU-minutes.", "Of these, the runs added for a study of the band edges with spin–orbit coupling (methods run: r²SCAN+SOC) used 7.2 vCPU-minutes.", "A calculation may also rest on runs that weren't added for it."]}}